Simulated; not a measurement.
{"formula": "K4WO5", "space_group": "P-1", "property": "refractive index and optical absorption", "method": {"name": "r²SCAN by independent particles, moved to HSE06's gap, without excitons, local fields, phonons or spin–orbit coupling", "program": "our DFT code", "known_error": "In our tests on 54 crystals with direct gaps over 1.2 eV, it missed the refractive index measured below the gap by 3% on average, while Abbe numbers were about a quarter too high, and absorption near the edge was often only half the measured."}, "notes": ["If p, d or f levels of W form a band edge, spin–orbit coupling mixes them, which can brighten a weak or forbidden transition, though not one that parity forbids.", "The onsets share the error of HSE06's gap. In our tests on 35 oxides of early transition metals to which it gave over 4 eV, HSE06's gap was always wider than the measured one, mostly an edge of absorption, by 1.0 eV on average.", "The remaining notes are on the crystal's structure and ground state.", "In a wide-gap oxide of Ti, V, Nb, Ta, Mo or W, the gap in r²SCAN is typically 0 to 15% below the measured edge of absorption, by our tests."], "caution": "The crystal's structure or ground state is in some doubt; see the notes after the results.", "values": {"refractive_index_at_long_wavelengths": 1.75, "electronic_permittivity": 3.05, "refractive_index_at_589_nm": 1.78, "refractive_index_at_589_nm_by_polarisation": {"at 31° from b": 1.75, "at 15° from c": 1.78, "at 38° from a": 1.82}, "birefringence_at_long_wavelengths": 0.06, "birefringence_at_589_nm": 0.07, "abbe_number": 32, "onset_of_direct_absorption_at_1_per_μm_eV": 5.19, "onset_above_band_gap_eV": 0.25, "onset_of_direct_absorption_at_10_per_μm_eV": 5.42, "direct_absorption_at_589_nm_per_μm": 0, "efficiency_of_an_ideal_solar_cell_0.5_μm_thick_by_direct_absorption_percent": 0.0}, "structure": {"cell": {"a": 6.262, "b": 10.2, "c": 16.892, "alpha": 94.39, "beta": 92.46, "gamma": 96.2}, "sites": [["K", "2i", 0.0098, 0.0091, 0.179], ["K", "2i", 0.0583, 0.579, 0.4163], ["K", "2i", 0.0776, 0.1916, 0.0044], ["K", "2i", 0.0787, 0.349, 0.2184], ["K", "2i", 0.2304, 0.5385, 0.0574], ["K", "2i", 0.2457, 0.9538, 0.4284], ["K", "2i", 0.2669, 0.4073, 0.8519], ["K", "2i", 0.28, 0.1148, 0.6541], ["K", "2i", 0.4308, 0.9102, 0.0942], ["K", "2i", 0.4449, 0.1613, 0.29], ["K", "2i", 0.4466, 0.5006, 0.6791], ["K", "2i", 0.459, 0.2968, 0.4957], ["W", "2i", 0.0624, 0.7755, 0.5922], ["W", "2i", 0.2177, 0.7315, 0.2489], ["W", "2i", 0.3982, 0.7444, 0.9025], ["O", "2i", 0.037, 0.8827, 0.6836], ["O", "2i", 0.0496, 0.3088, 0.7127], ["O", "2i", 0.072, 0.1815, 0.499], ["O", "2i", 0.0888, 0.7578, 0.1461], ["O", "2i", 0.1387, 0.6362, 0.9238], ["O", "2i", 0.1851, 0.3367, 0.3804], ["O", "2i", 0.2119, 0.6287, 0.5815], ["O", "2i", 0.2715, 0.8968, 0.9264], ["O", "2i", 0.3238, 0.8833, 0.573], ["O", "2i", 0.342, 0.1578, 0.125], ["O", "2i", 0.3423, 0.5908, 0.2057], ["O", "2i", 0.3529, 0.9026, 0.2523], ["O", "2i", 0.3583, 0.7166, 0.3505], ["O", "2i", 0.3706, 0.6618, 0.8012], ["O", "2i", 0.4598, 0.3199, 0.013]], "relaxed_in": "r²SCAN", "starting_structure": "a calculated one from the Materials Project"}, "ground_state": {"method": "r²SCAN", "program": "our DFT code", "energy_above_hull_meV_per_atom": 0, "magnetic_order": "none"}, "notes_on_the_results": {"notes": ["Every transition is moved up by 0.98 eV, which makes the least direct gap 4.96 eV, as in HSE06. That is also its band gap, to within 0.02 eV.", "The transition across r²SCAN's least direct gap, at Γ, is weak: its Kane energy 2|p|²/m is 0.02 eV, as a mean over polarisations. That is summed over the 4 transitions within about 0.03 eV of the lowest. The first transition at that point whose mean Kane energy is 1 eV or more lies 0.77 eV higher.", "The polarisations' onsets lie close together: their spread, from where one reaches 1 per μm to where all do, is 0.07 eV.", "Up to 12 eV, the mean ε₂, smoothed by 0.1 eV, has peaks of 6.1 at 6.0 eV, 2.3 at 7.2 eV, 3.0 at 8.3 eV and 3.2 at 10.4 eV.", "The remaining notes are on the crystal's structure and ground state.", "Only estimates put some other structures of this formula higher, so one may still be lower. They rest partly on a stored DFT result in VASP's r²SCAN+rVV10, shifted by a fit to the scale of our DFT code's r²SCAN, and partly on a structure that a learned potential relaxed, and DFT didn't."]}, "run_times": {"this_property": ["Our DFT code, HSE06 single point with band energies (60 atoms, 6 k-points, bands at 6 k-points): 85 s on 32 vCPUs (Intel Xeon).", "Our DFT code, r²SCAN single point with independent-particle optics (60 atoms, 20 k-points, 481 bands, k·p interpolation between the k-points): 3.1 min on 16 vCPUs (Intel Xeon).", "Our DFT code, r²SCAN single point with independent-particle optics (60 atoms, 20 k-points, 1 k-point for the optics, 144 empty bands): 98 s on 16 vCPUs (Intel Xeon).", "Together these used 2.0 vCPU-hours."]}}